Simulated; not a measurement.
{"formula": "Cs2CdNp2S6", "space_group": "C2/m", "property": "band gap", "method": {"name": "HSE06, without phonons or spin–orbit coupling", "program": "dft", "known_error": "We have no test on such magnets, and in our tests on four magnetic dioxides of actinides HSE06 missed the measured gap by 0.3 eV on average."}, "notes": ["Whether the gap is direct is judged in the zone of the magnetic cell, which is twice as large as the crystal's primitive cell and folds its bands.", "Spin–orbit coupling, which is left out, splits a partly filled f shell, and may change this gap markedly.", "The remaining notes are on the crystal's structure and ground state.", "A partly filled 5f shell has several states in r²SCAN, and a calculation can end in one that is up to 0.1 eV per atom above the lowest, with another gap and another ranking of the magnetic orders.", "The ground state's moments on neptunium are the spins alone, without the orbital moments that spin–orbit coupling brings. The real moments on neptunium, and their order, may be quite different, or they may vanish.", "r²SCAN puts the filled 5f levels of neptunium too high and the empty ones too low, so the real gap may be much wider than r²SCAN's.", "r²SCAN+rVV10 can choose the wrong magnetic order, or give one to a crystal that really has none."], "structure": {"cell": {"a": 6.888, "b": 11.976, "c": 8.475, "beta": 104.9}, "sites": [["Cs", "4g", 0, 0.1621, 0], ["Cd", "2c", 0, 0, 0.5], ["Np", "4h", 0, 0.3339, 0.5], ["S", "4i", 0.2824, 0, 0.321], ["S", "8j", 0.2284, 0.1721, 0.68]], "relaxed_in": "r²SCAN+rVV10", "starting_structure": "a calculated one from the Alexandria database"}, "values": {"band_gap_eV": 2.4, "gap_type": "direct", "least_direct_gap_eV": 2.4, "band_gap_with_spin_orbit_eV": null}, "ground_state": {"method": "r²SCAN+rVV10", "program": "dft", "energy_above_hull_meV_per_atom": 0, "band_gap_eV": 1.11, "band_gap_with_spin_orbit_eV": 0.97, "magnetic_order": "antiferromagnetic"}, "notes_on_the_results": {"notes": ["HSE06 with spin–orbit coupling isn't set up here for magnets. The change that the coupling makes in r²SCAN+rVV10 would leave a gap of 2.26 eV, but what it does to this partly filled shell there needn't hold in HSE06."]}, "run_times": {"this_property": ["HSE06 single point with band energies, 2 runs (22 atoms, 12 k-points, bands at 7 k-points, spin-polarised): 9.4 to 39 min each on 32 vCPUs (Intel Xeon).", "PBEsol+U single point, with its SCF unconverged (22 atoms, 6 k-points, spin-polarised): 1.7 min on 4 vCPUs (Intel Xeon).", "PBEsol+U single point, 2 runs (22 atoms, 6 k-points, spin-polarised): 31 s to 6.7 min each on 4 vCPUs (Intel Xeon).", "PBEsol+U search for the lowest filling of the orbitals (22 atoms, 6 k-points, spin-polarised, light settings): 7.7 min on 4 vCPUs (Intel Xeon).", "Together these used 27 vCPU-hours."]}}